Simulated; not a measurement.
{"formula": "YNi2Al3", "space_group": "P6/mmm", "property": "surface energy and work function", "of": {"face": "(1 1 -2 0)", "terminations": ["Y3Ni2Al, with 2 Al at 1.33 Å beneath it as cut", "2 Al, with Al at 0.49 Å beneath it as cut"]}, "method": {"name": "r²SCAN on a slab", "program": "dft", "known_error": "In our r²SCAN tests, work functions were 0.2 eV too low on average and up to 0.7 (37 faces of 16 crystals), and five elements' mean surface energies within 21% of measurement; compounds' are untested."}, "notes": ["The slab has no spin, so any moment that Ni would take up at the face is left out.", "The surface stress is rough: in our test on one face of a metal, it went from 0.8 to 1.9 N/m with the mesh and the thickness.", "The slab's two sides differ, so its energy and stress are their means, and any pair of numbers is in the order of the terminations.", "The slab is bare and stoichiometric. A learned potential (PET-OMat) chose its cut and starting positions, from which r²SCAN relaxed it, with its middle held. A reconstruction may have been missed, and no other thickness was tried."], "values": {"mean_surface_energy_J_per_m2": 1.77, "work_function_eV": [3.42, 4.35], "mean_tensile_surface_stress_averaged_over_directions_N_per_m": 1.2, "outer_atoms_move_out_from_slab_middle_A": [{"Ni": -0.19, "Y": -0.08, "Al": -0.04}, {"Al": -0.14}]}, "structure": {"cell": {"a": 8.975, "c": 4.047}, "sites": [["Y", "1a", 0, 0, 0], ["Y", "2d", "1/3", "2/3", 0.5], ["Ni", "6l", 0.1809, 0.3618, 0], ["Al", "3f", 0.5, 0, 0], ["Al", "6k", 0.2971, 0, 0.5]], "relaxed_in": "r²SCAN", "starting_structure": "a calculated one from the Materials Project", "slab": {"atoms": 54, "thickness_A": 13.5, "surface_cell": {"a": 4.05, "b": 15.54, "gamma": 90.0}}}, "ground_state": {"method": "r²SCAN", "program": "dft", "energy_above_hull_meV_per_atom": 0, "magnetic_order": "none"}, "notes_on_the_results": {"notes": ["The cut breaks 25.4 Y–Al (3.17 to 3.35 Å), 12.7 Ni–Al (2.47 to 2.49 Å), 9.5 Y–Ni (2.81 to 3.12 Å), 6.4 Al–Al (2.67 to 2.72 Å) and 3.2 Ni–Ni (2.81 Å) bonds per nm², for the two new faces together.", "Another cut of this face gives 1.77 J/m², as the mean of its two sides."]}, "run_times": {"this_property": ["The learned potential PET-OMat, first guess at the structure, which DFT may not use (18 atoms): 10 s on 4 vCPUs (AMD EPYC).", "The learned potential PET-OMat, screening and relaxations of candidate slabs, 4 runs (at most 112 atoms): from 28 s (1 face) to 2.6 min (9 faces) on 16 vCPUs, summing to 6.3 min.", "r²SCAN relaxation in a fixed cell, 5 runs (cell with vacuum): from 26 s (54 atoms, 25 k-points, 5 steps) to 2.5 min (108 atoms, 15 k-points, 5 steps) on 16 vCPUs (AMD EPYC), summing to 6.0 min.", "r²SCAN single point, 10 runs: from 12 s (18 atoms, 833 k-points) to 3.6 min (108 atoms, 28 k-points, cell with vacuum) on 16 vCPUs (AMD EPYC), summing to 12 min.", "Together these used 6.4 vCPU-hours.", "These runs were for 5 cuts of its faces together."]}}